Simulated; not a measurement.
{"formula": "C20H12N2O8", "space_group": "P-1", "property": "refractive index and optical absorption", "method": {"name": "r²SCAN+rVV10 by independent particles, moved to HSE06's gap, without excitons, local fields, phonons or spin–orbit coupling", "program": "dft", "known_error": "In our tests on three crystals of molecules or rare-gas atoms the refractive index was 6 to 9% too high, partly because their relaxed cells are denser than the measured ones."}, "notes": ["The onsets rest on HSE06's gap, which is too narrow in such crystals, and leave out excitons, which lower a real edge and so take back much of that error, or reverse it. In our two tests, that gap lay 0.3 and 0.4 eV above the measured edge of absorption.", "Coordinates of k are in the reciprocal axes of the conventional cell."], "caution": "The crystal's structure or ground state is in some doubt; see the notes after the results.", "structure": {"cell": {"a": 3.637, "b": 9.936, "c": 12.37, "alpha": 67.54, "beta": 83.63, "gamma": 84.48}, "sites": [["C", "2i", 0.0184, 0.2378, 0.2673], ["C", "2i", 0.0351, 0.6615, 0.3217], ["C", "2i", 0.0471, 0.025, 0.448], ["C", "2i", 0.1078, 0.7325, 0.1909], ["C", "2i", 0.1129, 0.3028, 0.1491], ["C", "2i", 0.1418, 0.092, 0.3265], ["C", "2i", 0.2762, 0.5383, 0.3192], ["C", "2i", 0.3582, 0.6037, 0.1944], ["C", "2i", 0.3534, 0.0165, 0.2631], ["C", "2i", 0.4365, 0.088, 0.1442], ["H", "2i", 0.0283, 0.4147, 0.0987], ["H", "2i", 0.1494, 0.702, 0.6864], ["H", "2i", 0.2712, 0.3842, 0.4787], ["H", "2i", 0.397, 0.9628, 0.9096], ["H", "2i", 0.3882, 0.2889, 0.0018], ["H", "2i", 0.4568, 0.9045, 0.3067], ["O", "2i", 0.006, 0.8453, 0.1131], ["O", "2i", 0.1554, 0.3013, 0.6031], ["O", "2i", 0.3968, 0.4142, 0.3945], ["O", "2i", 0.4434, 0.4303, 0.8813], ["N", "2i", 0.3168, 0.2277, 0.0914]], "relaxed_in": "r²SCAN+rVV10", "starting_structure": "a measured one from the Crystallography Open Database"}, "values": {"refractive_index_at_long_wavelengths": 1.9, "electronic_permittivity": 3.6, "refractive_index_at_589_nm": 2.08, "refractive_index_at_589_nm_by_polarisation": {"at 27° from a": 1.53, "at 32° from b": 2.12, "at 24° from c": 2.49}, "birefringence_at_long_wavelengths": 0.722, "birefringence_at_589_nm": 0.96, "abbe_number": null, "onset_of_direct_absorption_at_1_per_μm_eV": 2.13, "onset_above_band_gap_eV": 0.0, "onset_of_direct_absorption_at_10_per_μm_eV": 3.92, "direct_absorption_at_589_nm_per_μm": 0, "efficiency_of_an_ideal_solar_cell_0.5_μm_thick_by_direct_absorption_percent": 13.9}, "ground_state": {"method": "r²SCAN+rVV10", "program": "dft", "energy_above_hull_meV_per_atom": 343, "magnetic_order": "none"}, "notes_on_the_results": {"notes": ["Every transition is moved up by 1.10 eV, which makes the least direct gap 2.13 eV, as in HSE06. That is also its band gap.", "The transition across r²SCAN+rVV10's least direct gap, at the zone-boundary point k = (0.5, 0, 0.5), is weak: its Kane energy 2|p|²/m is 0.07 eV, as a mean over polarisations. The first transition at that point whose mean Kane energy is 1 eV or more lies 2.22 eV higher.", "Some polarisation reaches 1 per μm at 2.13 eV, and at 2.37 eV all of them do, a spread of 0.24 eV. The first polarisation lies at 23° from c and the last at 31° from a, 71° apart.", "Up to 9 eV, the mean ε₂, smoothed by 0.1 eV, has 6 peaks, of which the lowest in energy and the most prominent are 0.42 at 2.3 eV, 4.4 at 4.4 eV, 5.9 at 5.0 eV and 4.6 at 8.4 eV.", "The mean index rises by 0.0564 from 656 to 486 nm, for an Abbe number of 19.3, which doesn't count, since the crystal absorbs at or near those wavelengths.", "Sunlight (AM1.5G) offers 12.0 mA/cm² above the band gap of 2.13 eV, of which a film 500 nm thick on a mirror, with no reflection at its front, absorbs 8.3. With only the radiative loss of a perfect absorber with that gap, a film's efficiency would be 13.9%. That is as uncertain as the absorption near the edge.", "The shift exceeds the gap that it corrects, so the strength of the absorption near the edge is uncertain. Local fields, which are strong in a molecule or a molecular ion, would lower the index most along its bonds, and can halve the birefringence, though they hardly changed a carbonate's.", "The remaining notes are on the crystal's structure and ground state.", "Its volume ends 6% smaller than in the measured structure from which it began. The calculation leaves out thermal and zero-point expansion.", "In our tests on crystals of molecules, so narrow a gap in r²SCAN+rVV10 was typically 25 to 40% narrower than HSE06's, which may itself be too narrow."]}, "run_times": {"this_property": ["HSE06 single point with band energies (42 atoms, 48 k-points, bands at 5 k-points): 49 s on 32 vCPUs (AMD EPYC).", "r²SCAN+rVV10 single point with independent-particle optics (42 atoms, 48 k-points, 176 bands, k·p interpolation between the k-points): 64 s on 16 vCPUs (AMD EPYC).", "r²SCAN+rVV10 single point with independent-particle optics (42 atoms, 48 k-points, 1 k-point for the optics, 51 empty bands): 28 s on 16 vCPUs (AMD EPYC).", "Together these used 51 vCPU-minutes."]}}